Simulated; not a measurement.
{"formula": "Ca2NBr", "space_group": "R-3m", "property": "Seebeck coefficient against doping and temperature", "of": {"carriers": "electrons"}, "method": {"name": "Boltzmann equation at a constant relaxation time, on r²SCAN's bands with spin–orbit coupling", "program": "The DFT code and BoltzTraP2 26.3.1", "known_error": "In our only tests with gaps over 1 eV in r²SCAN, on three oxides and TiCoSb, whose gaps reach 2.2 eV, it fell short of all 14 measured coefficients, typically by a third."}, "notes": ["BoltzTraP2 interpolated the bands from 177 k-points that symmetry leaves distinct, and misses further points near the edges by about 1 meV.", "Each mass is that of one parabolic band with as many electrons and the same conductivity or Seebeck coefficient.", "The values without an axis are for grains of all orientations side by side.", "While one sign of carrier conducts, the coefficient depends on how the relaxation time changes with energy, and not on its length. The second set of values has scattering in proportion to the density of states, which in doped crystals missed measurements by more, nearly always falling short, and sometimes had the wrong sign.", "The highest power factor is sought among the dopings of 10¹⁷ to 10²¹ per cm³ that give the coefficient the carriers' own sign, and leave the Fermi level within 0.5 eV of the gap.", "Doping only moves the Fermi level in the static crystal's bands, which is crude at 10²¹ per cm³. Phonon drag and polarons are left out, and whether the crystal can be so doped or so heated isn't calculated.", "The remaining notes are on the crystal's structure and ground state.", "The gap in r²SCAN is typically 20 to 30% too narrow, by our tests."], "structure": {"cell": {"a": 3.701, "c": 20.581}, "sites": [["Ca", "6c", 0, 0, 0.2744], ["N", "3a", 0, 0, 0], ["Br", "3b", 0, 0, 0.5]], "relaxed_in": "r²SCAN", "starting_structure": "a calculated one from the Materials Project"}, "values": {"net_doping_per_cm3": [1e+18, 1e+19, 1e+20, 1e+21], "seebeck_coefficient_microvolt_per_K": {"300 K": [-540, -344, -160, -44], "600 K": [-631, -434, -241, -85], "900 K": [-685, -486, -291, -119]}, "seebeck_coefficient_with_scattering_by_density_of_states_microvolt_per_K": {"300 K": [-490, -294, -120, -24], "600 K": [-580, -383, -193, -49], "900 K": [-632, -434, -240, -73]}, "seebeck_coefficient_by_axis_microvolt_per_K": {"a": {"300 K": [-541, -344, -160, -44], "600 K": [-632, -434, -241, -86], "900 K": [-686, -488, -292, -120]}, "c": {"300 K": [-540, -344, -160, -44], "600 K": [-631, -433, -240, -83], "900 K": [-683, -484, -289, -115]}}, "conductivity_over_relaxation_time_1e18_per_ohm_m_s": {"300 K": [0.046, 0.46, 4.5, 41], "600 K": [0.044, 0.44, 4.4, 40], "900 K": [0.042, 0.42, 4.2, 38]}, "conductivity_over_relaxation_time_by_axis_1e18_per_ohm_m_s": {"a": {"300 K": [0.048, 0.48, 4.7, 42], "600 K": [0.046, 0.46, 4.5, 41], "900 K": [0.043, 0.43, 4.3, 40]}, "c": {"300 K": [0.043, 0.43, 4.3, 38], "600 K": [0.041, 0.41, 4.1, 37], "900 K": [0.039, 0.39, 3.9, 35]}}, "fermi_level_above_the_conduction_band_bottom_eV": {"300 K": [-0.1, -0.04, 0.04, 0.23], "600 K": [-0.25, -0.13, 0.0, 0.22], "900 K": [-0.43, -0.25, -0.06, 0.2]}, "conductivity_mass_in_electron_masses": {"300 K": [0.61, 0.61, 0.62, 0.69], "600 K": [0.64, 0.64, 0.65, 0.71], "900 K": [0.67, 0.67, 0.68, 0.74]}, "seebeck_mass_in_electron_masses": {"300 K": [1.4, 1.4, 1.4, 1.5], "600 K": [1.5, 1.5, 1.5, 1.5], "900 K": [1.5, 1.5, 1.5, 1.5]}, "highest_power_factor_over_relaxation_time_1e10_W_per_m_K2_s": {"300 K": 12, "600 K": 32, "900 K": 55}, "doping_at_that_power_factor_per_cm3": {"300 K": 1e+20, "600 K": 4e+20, "900 K": 7e+20}, "seebeck_coefficient_at_that_power_factor_microvolt_per_K": {"300 K": -134, "600 K": -138, "900 K": -144}, "gap_of_these_bands_eV": 2.8}, "ground_state": {"method": "r²SCAN", "program": "dft", "energy_above_hull_meV_per_atom": 0, "magnetic_order": "none"}, "notes_on_the_results": {"notes": ["The bands have a gap of 2.80 eV, against a gap of 2.80 eV without spin–orbit coupling.", "Within 0.3 eV of their bottom, the conduction bands have minima at the zone-boundary point k = (0, 0.5, 1) (3 valleys). Here k is in the reciprocal axes of the conventional cell. Valleys with a barrier of under 15 meV between them count as one."]}, "run_times": {"this_property": ["r²SCAN+SOC single point with band energies, 3 runs (4 atoms, 108 k-points): from 16 s (bands at 39 k-points) to 20 s (bands at 104 k-points) on 4 vCPUs (Intel Xeon), summing to 55 s.", "BoltzTraP2, band interpolation and Boltzmann transport (4 atoms, 4 bands, 177 irreducible k-points): 8 s on 4 vCPUs (AMD EPYC).", "BoltzTraP2, band interpolation and search for valleys (4 atoms, 4 bands, 177 irreducible k-points): 5 s on 4 vCPUs (AMD EPYC).", "Together these used 4.5 vCPU-minutes."]}}